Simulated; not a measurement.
{"formula": "FeNi6Cu", "space_group": "P-6m2", "property": "plasma frequency and Fermi velocity", "method": {"name": "r²SCAN", "program": "The DFT code and BoltzTraP2 26.3.1", "known_error": "In our tests on 28 metals, its plasma frequencies missed the measured ones by 13% in the median and were mostly too high, most of all in the magnets Fe and FeSn, at 1.7 and 2.6 times the measured."}, "notes": ["BoltzTraP2 interpolated the bands from 189 irreducible k-points. The sums over the Fermi surface are at 300 K, without spin–orbit coupling. The plasma frequency is Drude's, unscreened. All electrons are taken to have one mean free path λ, which isn't calculated. Correlations that make electrons heavier are left out.", "These are the figures of the magnetic order that is given, and can change much with that order.", "The remaining notes are on the crystal's structure and ground state.", "r²SCAN puts the magnetic metals Cr, Fe and Co too low in energy beside many of their compounds, so one that has been made can seem unstable, most of all where that element is among its competing phases.", "r²SCAN can give a metal moments that are too large, or that the real one lacks, and can choose the wrong order."], "caution": "The crystal's structure or ground state is in some doubt; see the notes after the results.", "structure": {"cell": {"a": 4.973, "c": 4.034}, "sites": [["Fe", "1a", 0, 0, 0], ["Ni", "3j", 0.5004, 0.4996, 0], ["Ni", "3k", 0.831, 0.169, 0.5], ["Cu", "1d", "1/3", "2/3", 0.5]], "relaxed_in": "r²SCAN", "starting_structure": "a calculated one from the Alexandria database"}, "values": {"plasma_frequency_eV": 6.07, "rms_fermi_velocity_1e5_m_per_s": 4.97, "resistivity_times_mean_free_path_1e-16_ohm_m2": 8.91, "lowest_plasma_frequency_eV": 5.88, "highest_plasma_frequency_eV": 6.16, "resistivity_times_mean_free_path_along_best_axis_1e-16_ohm_m2": 8.32, "resistivity_times_mean_free_path_along_worst_axis_1e-16_ohm_m2": 9.23, "spin_polarisation_of_current_percent": 68}, "ground_state": {"method": "r²SCAN", "program": "dft", "energy_above_hull_meV_per_atom": 54, "magnetic_order": "ferromagnetic"}, "notes_on_the_results": {"notes": ["The plasma frequency is 6.16 eV in the ab plane and 5.88 along c, with a root mean square of 6.07.", "The resistivity times λ is 9.23 × 10⁻¹⁶ Ω m² in the ab plane and 8.32 along c, with a harmonic mean of 8.91.", "The mean plasma frequency is 5.56 eV for the majority spin and 2.43 eV for the minority spin, which add in squares. In these sums the two spins have 0.14 and 0.47 states per eV and atom, with root-mean-square velocities of 9.51 and 2.27 × 10⁵ m/s. With one relaxation time, the current's spin polarisation is 68%, in favour of the majority spin.", "The remaining notes are on the crystal's structure and ground state.", "Another structure of this formula, one from Alexandria in space group P4/mmm, lies 30 meV per atom below the crystal."]}, "run_times": {"this_property": ["r²SCAN single point with band energies, 3 runs (8 atoms, 1,200 k-points, spin-polarised): from 24 s (bands at 98 k-points) to 53 s (bands at 320 k-points) on 16 vCPUs (Intel Xeon), summing to 1.9 min.", "BoltzTraP2, band interpolation and Boltzmann transport, 2 runs (8 atoms): 40 s (14 bands, 98 irreducible k-points) and 58 s (15 bands, 189 irreducible k-points) on 4 vCPUs (Intel Xeon).", "Together these used 36 vCPU-minutes."]}}